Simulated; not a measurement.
{"formula": "CdO", "space_group": "Fm-3m", "property": "relaxed structure and ground state", "method": {"name": "PBE", "program": "dft", "in_general": "The crystal is relaxed with density functional theory in a plane-wave PAW code, using PBE, a GGA functional, with spin. DFT starts from a learned potential's guess (PET-MAD or PET-OMat) where that lies near the starting structure, and from the starting structure too where the guess goes far. A few collinear magnetic orders are tried wherever a moment survives, and the relaxation keeps the starting symmetry unless such an order lowers it. All this is at 0 K, for perfectly ordered crystals, without zero-point energy, spin–orbit coupling, a Hubbard U or long-range dispersion forces."}, "structure": {"cell": {"a": 4.768}, "sites": [["Cd", "4a", 0, 0, 0], ["O", "4b", 0.5, 0.5, 0.5]], "relaxed_in": "PBE", "starting_structure": "a measured one from the Crystallography Open Database", "before_relaxation": {"space_group": "Fm-3m", "cell": {"a": 4.696}, "sites": [["Cd", "4a", 0, 0, 0], ["O", "4b", 0.5, 0.5, 0.5]]}}, "values": {"volume_Å3_per_atom": 13.55, "density_g_per_cm3": 7.87, "formation_energy_eV_per_atom": -1.009, "band_gap_eV": 0.0, "magnetic_order": "none"}, "measured": ["Measured at an unlisted temperature: a = 4.696 Å (Zhang, Physics and Chemistry of Minerals, 1999; COD 9006671). The relaxed volume is 4.7% larger."], "notes_on_the_results": {"notes": ["Relaxed CdO: space group Fm-3m, 2 atoms in the primitive cell, 13.55 Å³ per atom, 7.87 g/cm³", "Neighbours: Cd has 6 O at 2.38 Å [CdO₆ octahedron]. O has 6 Cd at 2.38 Å. The shortest Cd–Cd distance is 3.37 Å.", "Formation energy: −1.009 eV per atom, from hcp Cd (space group P6_3/mmc) and O₂ molecules.", "Magnetism: no moments. No lower state came from starting with parallel spins.", "Band gap (PBE): none, as the valence and conduction bands overlap, by at least 0.48 eV. The density of states at the Fermi level, averaged over about 0.1 eV, is 0.05 per eV per atom."]}, "run_times": {"this_calculation": ["PBE single point, 4 runs (2 atoms): from 1 s (7×7×7 k-mesh, spin-polarised) to 1 s (9×9×9 k-mesh, spin-polarised, light settings) on 4 vCPUs, summing to 4 s.", "PBE relaxation, 2 runs (2 atoms): 3 s (15×15×15 k-mesh, 5 steps) and 6 s (20×20×20 k-mesh, 4 steps) on 4 vCPUs (Intel Xeon).", "PBE single point with band energies, 3 runs (2 atoms, 12×12×12 k-mesh): from 1 s (bands at 5 k-points) to 4 s (bands at 756 k-points) on 4 vCPUs (AMD EPYC), summing to 7 s.", "Together these used 80 vCPU-seconds."]}}